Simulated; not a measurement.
{"formula": "KCaVCl6", "space_group": "P-31c", "property": "electric field gradients and quadrupole couplings", "method": {"name": "r²SCAN+U+rVV10 (U = 1 eV on V)", "program": "dft", "known_error": "In our tests on 74 crystals, none a known magnet or with a U, 83 quadrupole couplings lay typically 10% from the measured ones, but small ones can be far off, and in four salts with nearly degenerate d orbitals Fe's Mössbauer splittings were mostly 1.6 to 3 times too large."}, "notes": ["The gradients are for atoms at rest. Vzz is the tensor's principal value of largest size. A coupling is the size of eQVzz/h, for the isotope's tabulated quadrupole moment Q (Stone, IAEA, INDC(NDS)-0833, 2021).", "The gradients are those of the magnetic state, whose order, uneven filling of the orbitals or slight distortion can give a site a gradient or an asymmetry that the structure's symmetry forbids. Where it makes a site's atoms differ, the largest is given. An NQR line leaves out the hyperfine field of that order, which would split it.", "The remaining notes are on the crystal's structure and ground state.", "In our tests on five chlorides and bromides, the gap in r²SCAN with a U was up to 1.5 eV too narrow.", "r²SCAN+U+rVV10 can choose the wrong magnetic order, or give one to a crystal that really has none."], "caution": "The crystal's structure or ground state is in some doubt; see the notes after the results.", "values": {"sites": {"K": {"Vzz_1e21_V_per_m2": -0.52, "asymmetry": 0.0, "isotope": "39K", "quadrupole_coupling_size_MHz": 0.763, "highest_NQR_line_MHz": 0.382}, "Ca": {"Vzz_1e21_V_per_m2": 1.29, "asymmetry": 0.0, "isotope": "43Ca", "quadrupole_coupling_size_MHz": 1.27, "highest_NQR_line_MHz": 0.272}, "V": {"Vzz_1e21_V_per_m2": 7.4, "asymmetry": 0.0, "isotope": "51V", "quadrupole_coupling_size_MHz": 9.31, "highest_NQR_line_MHz": 1.99}, "Cl": {"Vzz_1e21_V_per_m2": 8.6, "asymmetry": 0.49, "Vzz_axis": "towards a neighbouring V", "isotope": "35Cl", "quadrupole_coupling_size_MHz": 17.0, "highest_NQR_line_MHz": 8.84}}}, "structure": {"cell": {"a": 6.72, "c": 12.894}, "sites": [["K", "2b", 0, 0, 0], ["Ca", "2c", "1/3", "2/3", 0.25], ["V", "2d", "2/3", "1/3", 0.25], ["Cl", "12i", 0.0361, 0.3828, 0.6418]], "relaxed_in": "r²SCAN+U+rVV10 (U = 1 eV on V)", "starting_structure": "a calculated one from the Alexandria database"}, "ground_state": {"method": "r²SCAN+U+rVV10", "program": "dft", "energy_above_hull_meV_per_atom": 22, "magnetic_order": "ferromagnetic", "kind_of_order_is_decided_in_this_method": false}, "notes_on_the_results": {"notes": ["By Löwdin's projections, Cl's p orbital along the axis of Vzz holds 1.76 electrons, and the two across it 1.90 each on average. These counts move charge from anions to cations, so they compare only between sites with like neighbours, and to about 0.03 electron. In our tests an imbalance of under 0.2 electron followed the gradient poorly.", "The remaining notes are on the crystal's structure and ground state.", "The magnetic order is undecided, since the lowest states are too close to rank with confidence.", "The electrons with a U may settle in several states, and this is the lowest that a search found in this cell."]}, "run_times": {"this_property": ["r²SCAN+U+rVV10 single point with electric field gradients (18 atoms, 108 k-points, spin-polarised): 46 s on 16 vCPUs (Intel Xeon).", "r²SCAN+U+rVV10 single point (18 atoms, 108 k-points, spin-polarised): 36 s on 16 vCPUs (Intel Xeon).", "Together these used 22 vCPU-minutes."]}}